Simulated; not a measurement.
{"series": "The electrode's outermost Pt site at interface 1, in a stack of amorphous HfO₂ between Pt(111) electrodes, by what takes it", "what_changes": "what takes it", "about": "These values are gathered from the members' own records, and the series may have further members that aren't given here. A pair of members is compared in the methods that have both. The methods disagree on it if two put it in opposite orders, each by more than any stated margin, and it's otherwise too close to tell if one is within that margin. Signs are counted likewise. A percentage is null where the mean size is within the margin. Agreement between methods doesn't show that they're right.", "quantities": [{"quantity": "the formation energy at the electrode's Fermi level, with atoms from their elements, in eV", "methods_and_checks": ["Plane-wave PAW DFT, with waves that fade out about a cutoff of 510 eV and end at 561, a shifted 2×2×1 k-mesh and 0.2 eV of Gaussian smearing, extrapolated to none. The meta-GGA r²SCAN relaxed all the atoms, and so did the screened hybrid HSE06 for a defect that was put over 3.5 Å into the oxide. The other values, with the meta-GGA LAK's and the GGA PBEsol's, are single points on r²SCAN's structures. Each functional's last run had a search for lower electronic states, and a free spin unless a note says otherwise. A hybrid gives the oxide the widest gap of these, and is the least suited to the metal. Against 10 measured barriers for electrons, in stacks with stoichiometric interfaces, HSE06 was 1.34 eV off on average (42% of their size), mostly too low. That failed our check, as it did no better between like cases than predicting no change. Against 8 measured barriers for electrons, in stacks with oxidised interfaces, HSE06 was 0.80 eV off on average (25% of their size), mostly too low. That failed our check, as it did no better between like cases than predicting no change. A defect's shift of the barrier had the measured sign in 9 of 9 cases in HSE06, as a median over sites, though 7 of those medians were under 0.1 eV. No formation energy or size of a shift was checked. The cell is neutral, so any charge on the defect comes from the electrodes, whose Fermi level sets it. Every value is for this cell's 9.9 × 10¹³ defects per cm², with no correction to a lone defect. Inside the oxide that density favours smaller charges, lowers a positive defect's levels and raises a negative one's. No value has vibrations or temperature. The site lies in the electrode's outer plane at interface 1, where Pt65 had nine Pt and one O."], "members": [{"member": "Al", "note": "With a free spin HSE06 makes a false magnet of this electrode (0.46 μB on its average atom), so its values here have no spin. With a free spin LAK makes a false magnet of this electrode (0.43 μB on its average atom), so its values here have no spin.", "HSE06": -3.17, "LAK": -2.86, "r²SCAN": -2.9, "PBEsol": -2.73}, {"member": "a vacancy", "note": "With a free spin HSE06 makes a false magnet of this electrode (0.46 μB on its average atom), so its values here have no spin. With a free spin LAK makes a false magnet of this electrode (0.43 μB on its average atom), so its values here have no spin.", "HSE06": 0.81, "LAK": 0.06, "r²SCAN": 0.73, "PBEsol": 1.06}], "agreement": {"margin": 0.05, "all methods": {"on_each_member's_sign": {"agree": 2, "disagree": 0}, "on_each_pair's_order": {"agree": 1, "disagree": 0}}, "LAK against HSE06": {"on_each_member's_sign": {"agree": 2, "disagree": 0}, "on_each_pair's_order": {"agree": 1, "disagree": 0}, "mean_difference": -0.22, "mean_absolute_difference_as_percent_of_the_mean_size": 26.6, "mean_absolute_difference_in_changes_between_members_as_percent_of_their_mean_size": 26.6}, "r²SCAN against HSE06": {"on_each_member's_sign": {"agree": 2, "disagree": 0}, "on_each_pair's_order": {"agree": 1, "disagree": 0}, "mean_difference": 0.095, "mean_absolute_difference_as_percent_of_the_mean_size": 8.8, "mean_absolute_difference_in_changes_between_members_as_percent_of_their_mean_size": 8.8}, "PBEsol against HSE06": {"on_each_member's_sign": {"agree": 2, "disagree": 0}, "on_each_pair's_order": {"agree": 1, "disagree": 0}, "mean_difference": 0.345, "mean_absolute_difference_as_percent_of_the_mean_size": 17.3, "mean_absolute_difference_in_changes_between_members_as_percent_of_their_mean_size": 4.8}}}, {"quantity": "the shift of the electron barrier at the nearer interface, in eV", "methods_and_checks": ["Plane-wave PAW DFT, with waves that fade out about a cutoff of 510 eV and end at 561, a shifted 2×2×1 k-mesh and 0.2 eV of Gaussian smearing, extrapolated to none. The meta-GGA r²SCAN relaxed all the atoms, and so did the screened hybrid HSE06 for a defect that was put over 3.5 Å into the oxide. The other values, with the meta-GGA LAK's and the GGA PBEsol's, are single points on r²SCAN's structures. Each functional's last run had a search for lower electronic states, and a free spin unless a note says otherwise. A hybrid gives the oxide the widest gap of these, and is the least suited to the metal. Against 10 measured barriers for electrons, in stacks with stoichiometric interfaces, HSE06 was 1.34 eV off on average (42% of their size), mostly too low. That failed our check, as it did no better between like cases than predicting no change. Against 8 measured barriers for electrons, in stacks with oxidised interfaces, HSE06 was 0.80 eV off on average (25% of their size), mostly too low. That failed our check, as it did no better between like cases than predicting no change. A defect's shift of the barrier had the measured sign in 9 of 9 cases in HSE06, as a median over sites, though 7 of those medians were under 0.1 eV. No formation energy or size of a shift was checked. The cell is neutral, so any charge on the defect comes from the electrodes, whose Fermi level sets it. Every value is for this cell's 9.9 × 10¹³ defects per cm², with no correction to a lone defect. Inside the oxide that density favours smaller charges, lowers a positive defect's levels and raises a negative one's. No value has vibrations or temperature. The site lies in the electrode's outer plane at interface 1, where Pt65 had nine Pt and one O."], "members": [{"member": "Al", "note": "With a free spin HSE06 makes a false magnet of this electrode (0.46 μB on its average atom), so its values here have no spin. With a free spin LAK makes a false magnet of this electrode (0.43 μB on its average atom), so its values here have no spin.", "HSE06": -0.06, "LAK": -0.05, "r²SCAN": -0.05, "PBEsol": -0.04}, {"member": "a vacancy", "note": "With a free spin HSE06 makes a false magnet of this electrode (0.46 μB on its average atom), so its values here have no spin. With a free spin LAK makes a false magnet of this electrode (0.43 μB on its average atom), so its values here have no spin.", "HSE06": -0.04, "LAK": -0.04, "r²SCAN": -0.04, "PBEsol": -0.03}], "agreement": {"margin": 0.02, "all methods": {"on_each_member's_sign": {"agree": 2, "disagree": 0}, "on_each_pair's_order": {"agree": 0, "disagree": 0, "too_close_to_tell": 1}}, "LAK against HSE06": {"on_each_member's_sign": {"agree": 2, "disagree": 0}, "on_each_pair's_order": {"agree": 0, "disagree": 0, "too_close_to_tell": 1}, "mean_difference": 0.005, "mean_absolute_difference_as_percent_of_the_mean_size": 10.0, "mean_absolute_difference_in_changes_between_members_as_percent_of_their_mean_size": null}, "r²SCAN against HSE06": {"on_each_member's_sign": {"agree": 2, "disagree": 0}, "on_each_pair's_order": {"agree": 0, "disagree": 0, "too_close_to_tell": 1}, "mean_difference": 0.005, "mean_absolute_difference_as_percent_of_the_mean_size": 10.0, "mean_absolute_difference_in_changes_between_members_as_percent_of_their_mean_size": null}, "PBEsol against HSE06": {"on_each_member's_sign": {"agree": 2, "disagree": 0}, "on_each_pair's_order": {"agree": 0, "disagree": 0, "too_close_to_tell": 1}, "mean_difference": 0.015, "mean_absolute_difference_as_percent_of_the_mean_size": 30.0, "mean_absolute_difference_in_changes_between_members_as_percent_of_their_mean_size": null}}}]}